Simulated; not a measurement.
{"formula": "V2Zn3", "space_group": "I4/mmm", "property": "magnetic ground state among collinear orders", "method": {"name": "r²SCAN", "program": "dft", "known_error": "On metals of V to Ni other than oxides and halides in our tests, it told rightly whether a magnet has a net moment or is an antiferromagnet in 82 of 96, made strong magnets' net moments 14% too large on average, and gave moments to 13 of 22 that have no magnetic order. Its competing phases and elements may have used any of our builds. Put on one zero, their energies agreed within 0.13 meV per atom in nine of ten, but about one magnetic run in fifty ended in another state."}, "notes": ["The moments are spins alone, and a site's is that within a sphere whose radius is about 0.4 of its atom's shortest bond.", "Plain r²SCAN's moments in the antiferromagnetic metals that we tested were about right where the measured ones are large, but 1 to 2 μB too high where those are about 2 μB or less. Plain r²SCAN also gives moments, small or large, to many metals that have no magnetic order.", "r²SCAN's large moments on V made several metals' volumes over 5% too large in our tests."], "caution": "Some of these results are doubtful; see the notes after them.", "structure": {"cell": {"a": 2.62, "c": 20.166}, "sites": [["V", "4e", 0, 0, 0.3991], ["Zn", "2a", 0, 0, 0], ["Zn", "4e", 0, 0, 0.2005]], "relaxed_in": "r²SCAN", "starting_structure": "a calculated one from the Alexandria database"}, "values": {"magnetic_order": "antiferromagnetic", "kind_of_order_is_decided_in_this_method": true, "net_moment_μB_per_formula_unit": 0.0, "site_moments_μB": {"V": [1.67, -1.67]}, "list_of_orders": [{"order": "the ground state's order (spins opposed in all of the V–V pairs at 2.59 Å and all at 4.00 Å)", "energy_meV_per_magnetic_atom": -151}, {"order": "spins opposed in all of the V–V pairs at 2.59 Å and none at 4.00 Å", "energy_meV_per_magnetic_atom": -101}, {"order": "spins opposed in half of the V–V pairs at 2.59 Å and all at 4.00 Å (1.0 μB on V)", "energy_meV_per_magnetic_atom": -37}, {"order": "spins opposed in half of the V–V pairs at 2.59 Å and none at 4.00 Å (1.1 μB on V)", "energy_meV_per_magnetic_atom": -22}, {"order": "parallel spins (0.2 μB on V)", "energy_meV_per_magnetic_atom": 0}]}, "ground_state": {"method": "r²SCAN", "program": "dft", "energy_above_hull_meV_per_atom": 0}, "notes_on_the_results": {"notes": ["By their coarse meshes of k-points, the list's energies can be several meV off.", "Spins are opposed in all of the V–V pairs at 2.62 Å and in none at 3.71 Å.", "This is the lowest state found from ten collinear starts. The list's distances and energies, per V, are from rougher runs with fewer k-points, on the structure relaxed from parallel spins. With the two compared states relaxed and with the full k-points, this state lies 166 meV per V below parallel spins. The list leaves out further states, from −1.6 up.", "In its magnetic order, a distortion strains the crystal by up to 0.5%, which is averaged out in the structure that is given."]}}